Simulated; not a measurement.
{"formula": "Cd4P2I3", "space_group": "Pbca", "property": "relaxed structure and ground state", "method": {"name": "PBE0", "program": "dft", "in_general": "The crystal is relaxed with density functional theory in a plane-wave PAW code, using PBE0, a hybrid functional with a quarter of exact exchange, with spin. DFT starts from a learned potential's guess (PET-MAD or PET-OMat) where that lies near the starting structure, and from the starting structure too where the guess goes far. A few collinear magnetic orders are tried wherever a moment survives, and the relaxation keeps the starting symmetry unless such an order lowers it. All this is at 0 K, for perfectly ordered crystals, without zero-point energy, spin–orbit coupling, a Hubbard U or long-range dispersion forces. Here r²SCAN relaxes each crystal first and searches its magnetic orders. PBE0 then relaxes it again on a coarser k-mesh, and its energy is corrected to the usual mesh by the change that r²SCAN shows between the two. In HSE06, where we tested it, that leaves an error of about 2 meV per atom in an insulator, and up to 20 in a metal. Where both functionals give a crystal no moments and a gap of over 0.15 eV, and r²SCAN shows that the coarser mesh displaces its structure, that is corrected in the same way.", "caveats": ["PBE0 is meant for wide gaps. In our tests, those that it put under 5 eV were 0.5 eV too wide on average, though ZnO's and AgCl's were a little too narrow.", "Spin–orbit coupling, which is left out, may narrow this gap. In our tests on 207 iodides, pooled over methods from PBE and r²SCAN to hybrids and G₀W₀, it took 0.2 eV off the gap in the median, and up to 0.5."]}, "values": {"volume_Å3_per_atom": 29.57, "density_g_per_cm3": 5.57, "formation_energy_eV_per_atom": -0.451, "band_gap_eV": 2.97, "least_direct_gap_eV": 2.97, "magnetic_order": "none"}, "structure": {"cell": {"a": 12.701, "b": 13.085, "c": 12.812}, "sites": [["Cd", "8c", 0.0415, 0.2149, 0.067], ["Cd", "8c", 0.0852, 0.0601, 0.7905], ["Cd", "8c", 0.0942, 0.5168, 0.9303], ["Cd", "8c", 0.2032, 0.5878, 0.5758], ["P", "8c", 0.0524, 0.5468, 0.4518], ["P", "8c", 0.0954, 0.1029, 0.5969], ["I", "8c", 0.0636, 0.7418, 0.675], ["I", "8c", 0.1819, 0.0744, 0.2472], ["I", "8c", 0.2479, 0.678, 0.9301]], "relaxed_in": "PBE0", "starting_structure": "a measured one from the Crystallography Open Database", "before_relaxation": {"space_group": "Pbca", "cell": {"a": 12.654, "b": 12.89, "c": 12.725}, "sites": [["Cd", "8c", 0.041, 0.2146, 0.0735], ["Cd", "8c", 0.0881, 0.0579, 0.7902], ["Cd", "8c", 0.0947, 0.5178, 0.9304], ["Cd", "8c", 0.2032, 0.5928, 0.5745], ["P", "8c", 0.0531, 0.5476, 0.452], ["P", "8c", 0.0964, 0.102, 0.5982], ["I", "8c", 0.0631, 0.7485, 0.676], ["I", "8c", 0.1828, 0.0748, 0.247], ["I", "8c", 0.2471, 0.6812, 0.9296]]}}, "measured": ["Measured at an unlisted temperature: a = 12.654 Å, b = 12.890 Å and c = 12.725 Å (Rebbah et al., Acta Crystallographica B, 1980; COD 1001135). The relaxed volume is 2.6% larger. In the measured cell, the relaxed fractional coordinates put every atom within 0.09 Å of its measured place."], "notes_on_the_results": {"notes": ["Relaxed Cd₄P₂I₃: space group Pbca, 72 atoms in the primitive cell, 29.57 Å³ per atom, 5.57 g/cm³", "Neighbours: Cd1 has 2 P at 2.51 Å (167° apart) and 4 I at 3.23 to 3.61 Å [1 more I at 3.93 Å]. Cd2 has 2 P at 2.53 and 2.55 Å (158° apart) and 3 I (1 at 3.07, 1 at 3.17 and 1 at 3.49 Å) [1 more I at 3.85 Å]. Cd3 has 2 P at 2.65 and 2.68 Å, 2 I at 2.86 and 2.87 Å and 1 Cd at 3.02 Å [CdP₂I₂ tetrahedron, angles 92 to 116°]. Cd4 has 2 P at 2.55 and 2.58 Å (146° apart), 3 I (1 at 2.97, 1 at 3.07 and 1 at 3.63 Å) and 1 Cd at 3.46 Å [1 more P at 3.71 Å]. P1 has 1 P at 2.19 Å and 3 Cd (1 at 2.51, 1 at 2.53 and 1 at 2.55 Å). P2 has 5 Cd at 2.51 to 2.68 Å. I1 has 4 Cd at 2.97 to 3.61 Å. I2 has 4 Cd (2 at 2.86 to 3.07 and 2 at 3.45 to 3.49 Å, the nearest two 109° apart). I3 has 4 Cd (3 at 2.87 to 3.23 and 1 at 3.63 Å).", "Formation energy: −0.451 eV per atom, from hcp Cd (space group P6_3/mmc), black P (space group Cmce; measured enthalpies usually start from red P or else from white P, which lies higher) and solid I₂ (space group Cmce).", "Magnetism: no moments.", "r²SCAN had relaxed the crystal to 29.50 Å³ per atom.", "Band gap (PBE0): 2.97 eV, direct, at Γ. Spin–orbit coupling, which is left out, may narrow this gap. In our tests on 207 iodides, pooled over methods from PBE and r²SCAN to hybrids and G₀W₀, it took 0.2 eV off the gap in the median, and up to 0.5. On this structure r²SCAN's gap is 1.94 eV, and direct. PBE0 is meant for wide gaps. In our tests, those that it put under 5 eV were 0.5 eV too wide on average, though ZnO's and AgCl's were a little too narrow."]}, "run_times": {"this_calculation": ["The learned potential PET-MAD, first guess at the structure, which DFT may not use (72 atoms): 16 s on 4 vCPUs (AMD EPYC).", "r²SCAN single point, 4 runs (72 atoms): from 51 s to 1.9 min (both of those: 3×3×3 k-mesh) on 16 vCPUs, summing to 5.3 min.", "r²SCAN single point, 2 runs (72 atoms, 1 k-point): 36 to 61 s each on 4 vCPUs (Intel Xeon).", "r²SCAN relaxation, 3 runs (72 atoms): from 36 s (1 k-point, 7 steps) to 2.9 min (3×3×3 k-mesh, 5 steps) on 16 vCPUs, summing to 4.8 min.", "PBE0 relaxation (72 atoms, 1 k-point, 6 steps): 1.9 min on 32 vCPUs (AMD EPYC).", "PBE0 single point, 2 runs (72 atoms): 39 s (1 k-point) and 95 s (2 k-points) on 32 vCPUs (AMD EPYC).", "r²SCAN single point with band energies, 2 runs (72 atoms, 4 k-points): 2.5 min (bands at 4 k-points) and 4.7 min (bands at 39 k-points) on 16 vCPUs.", "Together these used 6.9 vCPU-hours."]}}